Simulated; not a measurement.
{"formula": "SrEuNiO2Br2", "space_group": "I4mm", "property": "refractive index and optical absorption", "method": {"name": "r²SCAN+U by independent particles, moved to HSE06's gap, without excitons, local fields, phonons or spin–orbit coupling", "program": "dft", "known_error": "Our tests don't cover a spectrum that fails its checks."}, "notes": ["HSE06 can hold up moments and open a false gap in a compound that is really a metal, as many with one d electron or a mixed valence are.", "The remaining notes are on the crystal's structure and ground state.", "r²SCAN can make the volume of a compound of divalent Eu 5% too small.", "Going by its formulas, the lowest mixture of competing phases holds more trivalent Eu than the crystal does. r²SCAN binds that ion too weakly, and so puts the crystal too low against that mixture, by up to about 40 meV per atom.", "r²SCAN puts europium's filled 4f states too high, so the real gap may be much wider than r²SCAN's.", "r²SCAN+U can choose the wrong magnetic order, or give one to a crystal that really has none."], "caution": "Some of these results are doubtful; see the notes after them.", "structure": {"cell": {"a": 4.059, "c": 16.7}, "sites": [["Sr", "2a", 0, 0, 0], ["Eu", "2a", 0, 0, 0.1907], ["Ni", "2a", 0, 0, 0.597], ["O", "4b", 0, 0.5, 0.098], ["Br", "2a", 0, 0, 0.4222], ["Br", "2a", 0, 0, 0.7702]], "relaxed_in": "r²SCAN+U (U = 2.4 eV on Ni)", "starting_structure": "a calculated one from the Open Quantum Materials Database"}, "values": {"refractive_index_at_589_nm": null, "onset_of_direct_absorption_at_1_per_μm_eV": null}, "ground_state": {"method": "r²SCAN+U", "program": "dft", "energy_above_hull_meV_per_atom": 133, "magnetic_order": "antiferromagnetic"}, "notes_on_the_results": {"notes": ["The unshifted direct gap is under 0.15 eV. The dipoles grow as one over that gap, and a shift doesn't shrink them, so the absorption near the edge can be far too high. So none of the figures in these notes is given as a value.", "Optical spectrum by independent particles, in the DFT code with r²SCAN+U, without excitons, local fields, phonons or spin–orbit coupling. Every transition is moved up by 1.45 eV, which makes the least direct gap 1.58 eV, as in HSE06. The band gap in HSE06 is 1.55 eV, and without phonons nothing is absorbed between the two.", "The transition across r²SCAN+U's least direct gap is forbidden or nearly so: its Kane energy 2|p|²/m is under 0.01 eV. No transition at that point up to 3.0 eV higher has a mean Kane energy of 1 eV. But absorption is strong just above that gap, from transitions at other k-points, so this one doesn't describe the edge, which is given no Kane energy.", "Averaged over polarisations, absorption reaches 1 per μm (10⁴ cm⁻¹) at 1.58 eV, which is 0.02 eV above the band gap of 1.55 eV, and 10 per μm at 1.58 eV. At 589 nm (2.10 eV) there is none.", "Up to 9 eV, the mean ε₂, smoothed by 0.1 eV, has 5 peaks, of which the lowest in energy and the most prominent are 12 at 1.7 eV, 1.2 at 5.1 eV, 2.0 at 5.6 eV and 2.2 at 7.2 eV.", "With the ions held, the mean permittivity is 5.13 in the static limit, for a long-wave index of 2.26 and a birefringence of 0.474. At 589 nm the mean refractive index is 1.35 (1.63 across c and 0.38 along c), with a birefringence of 1.550. That photon's energy lies above the direct gap, so the index there is the real part of a complex one, and can change fast with the wavelength. The mean index rises by 1.3659 from 656 to 486 nm, for an Abbe number of 0.3, which doesn't count, since the crystal absorbs at or near those wavelengths.", "Sunlight (AM1.5G) offers 27.2 mA/cm² above the band gap of 1.55 eV, of which a film 500 nm thick on a mirror, with no reflection at its front, absorbs 12.1. With only the radiative loss of a perfect absorber with that gap, the film's efficiency would be 13.7%.", "The shift exceeds the gap that it corrects, so the strength of the absorption near the edge is uncertain. In a magnet one shift for all transitions is crude, and those within an ion's own shell, which colour many such crystals, are missing. Local fields would lower the index and the absorption most for light polarised perpendicular to its layers. r²SCAN+U misplaces the f levels of Eu, so the transitions from or to them are unreliable.", "The order of its spins splits polarisations that the given structure makes alike, so the spread of the onsets is unsure, and the birefringence may owe something to that order.", "The remaining notes are on the crystal's structure and ground state.", "The lowest calculated mixture of competing phases rests on the fitted energy of Ni, with which that metal's compounds are usually off by 0.1 eV for each of its atoms, and seldom by over 0.3. Alloys and other metal-rich compounds of Ni are left out in r²SCAN+U, and one of them might lower the mixture."]}, "run_times": {"this_property": ["HSE06 single point with band energies (14 atoms, 36 k-points, bands at 7 k-points, spin-polarised): 74 s on 16 vCPUs (Intel Xeon).", "r²SCAN+U single point with independent-particle optics (14 atoms, 288 k-points, 169 bands, k·p interpolation between the k-points, spin-polarised): 2.0 min on 16 vCPUs (Intel Xeon).", "r²SCAN+U single point with independent-particle optics (14 atoms, 288 k-points, 1 k-point for the optics, 62 empty bands, spin-polarised): 2.4 min on 16 vCPUs (Intel Xeon).", "Together these used 90 vCPU-minutes."]}}